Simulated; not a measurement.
{"material": "HfOs on α-Ga₂O₃(0001)", "family": "contacts to zinc oxide and gallium oxide", "design": {"semiconductor": "alpha-Ga2O3", "face": "(0001)", "contact": "HfOs"}, "name": "HfOs on α-Ga₂O₃(0001)", "semiconductor": "alpha-Ga2O3", "semiconductor_face": "(0001)", "contact": "HfOs", "contact_structure": "relaxed from COD 1523505", "contact_space_group": "Pm-3m", "spin": "none, so any magnetic order is left out", "terminating_element": null, "segregated_element": null, "method": "Periodic cells of alternating semiconductor and contact, each with two interfaces and its own orientation of the contact, which takes the strain. The learned potential PET-MAD chose each cell's endings and arrangement. Our DFT code then relaxed all but the semiconductor's middle in r²SCAN (PAW, 480 eV). A barrier joins r²SCAN's Fermi level to the bulk's HSE06 band edges through the electrostatic potential in that middle, with spin–orbit coupling in the valence edge. It and the interface energy are means of the cell's two interfaces. The interface energy is against the bulk semiconductor and the strained contact, whose strain energy is the learned potential's, at the chemical potentials given, which are in the middle of any range that is left free, and against the pure element for any added atoms. That with no reservoir has each cell at the potentials that favour it least, of those that the two crystals allow. A relaxation has settled once its forces are under 0.12 eV/Å and the next step promises under 0.03 eV, or once they are under 0.35 eV/Å and two steps have gained under 0.03 eV.", "check_against_measurements": {"summary": "This method failed its comparison with measurements on such contacts. Against published electron barriers of 28 contacts on ZnO and β-Ga₂O₃, it was 0.57 eV off (root mean square), and 0.28 eV too low on average. The difference between two contacts was 0.75 eV off, which is worse than the 0.25 eV of predicting none, as it makes barriers vary with the metal far more than measured ones do. Compounds and interface energies are unchecked. That comparison came before the search was made to favour stoichiometric faces, and a rerun of most of its cases was still worse than predicting none. The calculated gaps of ZnO and β-Ga₂O₃ are only 2.50 and 4.19 eV, against a measured 3.35 (as quoted in Allen's thesis, University of Canterbury, 2008) and 4.88 (as quoted by Mock et al., Physical Review B 96, 245205, 2017), so hole barriers are probably too low. So these values are this method's, and aren't known to be a real contact's.", "properties": {}}, "notes": ["every interface is clean and at 0 K; the search lets the outer 3 to 4 Å of each crystal mix, which for a reactive metal can take up most or all of the contact, as that may be only 11 Å thick", "the search is short and can miss the lowest arrangement, and the barriers have no image lowering or band bending", "the k-mesh is shifted to leave out the zone's centre, so states at a band's very edge aren't sampled; a negative barrier means that the Fermi level lies in the band, and its size is rough", "VASP supplied the band edges' small steps from the k-mesh to the true extrema, and the spin–orbit shift", "in choosing the cells, any more or less O than a stoichiometric face has was priced at whichever end of the semiconductor's range of chemical potentials favours it least"], "caution": "Some of these results are doubtful; see the notes after them.", "electron_barrier_eV": 0.1, "hole_barrier_eV": 4.53, "hse06_band_gap_eV": 4.62, "interface_energy_J_per_m2": 0.25, "interface_energy_with_no_reservoir_J_per_m2": 0.82, "values_are": "means over the cells", "cells_without_a_result": 0, "barrier_standard_error_eV": 0.27, "barrier_standard_error_is": "from the 0.27 eV by which such a contact's cells usually scatter", "chemical_potentials_against_the_elements_eV": {"Ga": -2.59, "O": -1.72, "Hf": -0.77, "Os": -0.77}, "cells": [{"contact_face": "(111)", "contact_strains_percent": [-5.9, -5.9], "area_angstrom2": 64.5, "formula": "Ga54Hf30O81Os24", "electron_barrier_eV": 0.1, "hole_barrier_eV": 4.53, "interface_energy_J_per_m2": 0.25, "k_mesh": [4, 4, 1], "largest_force_eV_per_angstrom": 0.113, "relaxation_settled": true, "thickest_mixed_layer_angstrom": 1.9, "contact_atoms": 54, "contact_atoms_over_3.6_angstrom_from_the_semiconductors": 26, "structure_from_the_learned_potential": {"lattice_angstrom": [[0.0, 8.633, 0.0], [-7.476, -4.317, 0.0], [-2.25, -2.88, 35.104]], "species": ["Os", "Os", "Os", "Os", "Hf", "Hf", "Hf", "Hf", "Os", "Os", "Os", "Os", "Ga", "Ga", "Hf", "Hf", "Hf", "Hf", "Hf", "Ga", "O", "O", "O", "O", "O", "O", "O", "O", "O", "Ga", "Ga", "Ga", "Ga", "Ga", "Ga", "O", "O", "O", "O", "O", "O", "O", "O", "O", "Ga", "Ga", "Ga", "Ga", "Ga", "Ga", "O", "O", "O", "O", "O", "O", "O", "O", "O", "Ga", "Ga", "Ga", "Ga", "Ga", "Ga", "O", "O", "O", "O", "O", "O", "O", "O", "O", "Ga", "Ga", "Ga", "Ga", "Ga", "Ga", "O", "O", "O", "O", "O", "O", "O", "O", "O", "Ga", "Ga", "Ga", "Ga", "Ga", "Ga", "O", "O", "O", "O", "O", "O", "O", "O", "O", "Ga", "Ga", "Ga", "Ga", "Ga", "Ga", "O", "O", "O", "O", "O", "O", "O", "O", "O", "Ga", "Ga", "Ga", "Ga", "Ga", "Ga", "O", "O", "O", "O", "O", "O", "O", "O", "O", "Ga", "Ga", "Ga", "Ga", "Ga", "Ga", "O", "O", "O", "O", "O", "O", "O", "O", "O", "Ga", "Hf", "Ga", "Hf", "Hf", "Hf", "Hf", "Ga", "Os", "Os", "Os", "Os", "Hf", "Hf", "Hf", "Hf", "Os", "Os", "Os", "Os", "Hf", "Hf", "Hf", "Hf", "Os", "Os", "Os", "Os", "Hf", "Hf", "Hf", "Hf", "Os", "Os", "Os", "Os", "Hf", "Hf", "Hf", "Hf"], "cartesian_positions_angstrom": [[-5.667, 5.079, -14.653], [-1.905, 7.228, -14.659], [-5.669, 0.737, -14.614], [-1.907, 2.907, -14.607], [-0.657, 0.783, -13.572], [-4.39, -1.451, -13.609], [-4.404, 2.949, -13.583], [-0.704, 5.049, -13.562], [-3.194, 0.769, -12.786], [-6.857, 2.852, -12.614], [-3.132, 5.046, -12.577], [-6.928, -1.392, -12.496], [-5.666, 5.084, -12.018], [-1.837, -1.155, -12.031], [-5.586, 0.697, -11.728], [-2.149, 2.819, -11.398], [-0.845, 5.708, -10.343], [-3.823, -1.68, -10.298], [-5.104, 3.118, -10.112], [-7.165, -1.845, -10.02], [-5.741, 1.192, -9.67], [-3.211, 2.814, -9.425], [-2.843, 5.663, -9.213], [-0.856, 1.249, -9.137], [-3.383, -0.089, -9.074], [-0.847, 3.96, -9.357], [-5.549, -1.641, -8.978], [-0.355, 6.858, -8.805], [-5.714, 4.428, -8.824], [-5.038, 0.07, -8.159], [-0.01, 8.586, -8.096], [-2.438, 4.149, -8.161], [-2.465, 1.267, -7.968], [-5.06, -2.888, -7.462], [-0.05, 5.872, -7.207], [-4.224, 1.388, -6.999], [-1.769, 2.874, -6.915], [-6.566, 0.012, -6.898], [-3.966, 4.325, -6.818], [-1.538, -0.058, -6.846], [-6.766, -2.999, -6.708], [-4.274, -1.314, -6.706], [-1.783, 5.586, -6.707], [-6.644, 3.055, -6.615], [-0.104, 2.853, -5.939], [-2.521, -1.396, -5.915], [-4.881, 2.838, -5.922], [-4.996, -0.066, -5.269], [-7.436, -4.309, -5.242], [-2.523, 4.358, -5.288], [-3.248, -0.105, -4.537], [-0.782, 1.565, -4.518], [-3.451, 2.869, -4.552], [-5.69, 4.186, -4.49], [-3.267, 5.912, -4.508], [-6.006, -1.461, -4.523], [-0.762, 4.192, -4.574], [-5.737, 1.525, -4.564], [-0.976, 7.186, -4.528], [-2.492, 1.439, -3.657], [-4.984, -2.878, -3.657], [0.0, 5.755, -3.657], [0.0, 2.878, -3.064], [-2.492, -1.439, -3.064], [-4.984, 2.878, -3.064], [-6.72, 0.128, -2.24], [-1.736, 2.75, -2.24], [-6.498, -2.878, -2.24], [-1.736, 0.128, -2.24], [-4.228, -1.567, -2.24], [-1.513, 5.755, -2.24], [-4.228, 4.445, -2.24], [-6.72, 2.75, -2.24], [-4.005, 1.439, -2.24], [-4.984, 0.0, -1.417], [-7.476, -4.316, -1.417], [-2.492, 4.316, -1.417], [-2.492, 1.439, -0.823], [-4.984, 5.755, -0.823], [-7.476, 1.439, -0.823], [-0.757, 1.311, 0.0], [-5.741, -1.311, 0.0], [-0.979, 4.316, 0.0], [-3.249, 5.627, 0.0], [-0.757, 7.322, 0.0], [-3.471, 0.0, 0.0], [-5.741, 1.311, 0.0], [-3.249, 3.006, 0.0], [-5.963, 4.316, 0.0], [0.0, 2.878, 0.823], [-2.492, -1.439, 0.823], [-4.984, 2.878, 0.823], [-4.984, 0.0, 1.417], [-7.476, -4.316, 1.417], [-2.492, 4.316, 1.417], [-4.228, 1.567, 2.24], [-6.72, -0.128, 2.24], [-4.005, -1.439, 2.24], [-6.72, -2.75, 2.24], [-1.736, -0.128, 2.24], [-6.498, 2.878, 2.24], [-1.736, 5.884, 2.24], [-4.228, 4.188, 2.24], [-1.513, 2.878, 2.24], [-2.492, 1.439, 3.064], [-4.984, -2.878, 3.064], [0.0, 5.755, 3.064], [0.0, 2.878, 3.657], [-2.492, -1.439, 3.657], [-4.984, 2.878, 3.657], [-5.742, -1.573, 4.532], [-3.239, 0.117, 4.523], [-5.975, 1.464, 4.508], [-0.77, 7.074, 4.541], [-5.731, 4.446, 4.538], [-0.957, 1.419, 4.546], [-3.251, 2.73, 4.495], [-0.758, 4.439, 4.507], [-3.476, 5.772, 4.508], [-4.997, 0.02, 5.238], [-7.45, -4.33, 5.33], [-2.507, 4.312, 5.254], [-2.463, 1.39, 5.89], [-4.978, -2.831, 5.921], [-0.026, 5.75, 5.906], [-4.02, 4.324, 6.695], [-6.478, -0.016, 6.698], [-4.221, 1.307, 6.707], [-1.755, 2.953, 6.734], [-6.756, 3.014, 6.789], [-1.721, 5.618, 6.772], [-4.148, -1.332, 6.845], [-6.73, -2.99, 6.865], [-1.57, 0.001, 6.93], [-4.99, 2.885, 7.418], [-0.018, 2.92, 7.553], [-2.41, 7.112, 7.786], [-4.907, 0.009, 8.006], [-2.503, 4.27, 8.058], [-0.078, 0.0, 8.231], [-3.604, 2.883, 8.888], [-0.856, 4.024, 8.9], [-5.828, 1.418, 8.945], [-3.236, 5.771, 8.951], [-5.776, 4.234, 9.027], [-5.96, -1.309, 9.052], [-0.98, 7.265, 9.211], [-0.78, 1.431, 9.356], [-3.495, -0.055, 9.346], [-2.61, 1.599, 9.83], [-4.894, -2.795, 9.944], [-6.973, 0.212, 10.028], [-5.28, 2.738, 10.446], [-0.828, 6.849, 11.224], [-0.399, 2.012, 11.408], [-4.076, -0.088, 11.49], [-3.99, 4.39, 12.017], [-2.918, 2.12, 12.4], [-6.642, 0.073, 12.412], [-6.662, 4.268, 12.478], [-2.952, 6.54, 12.68], [-1.632, 4.35, 13.42], [-5.444, -2.153, 13.444], [-5.427, 2.186, 13.521], [-1.653, 0.047, 13.553], [-0.422, 2.208, 14.482], [-4.185, 0.035, 14.492], [-0.428, 6.494, 14.513], [-4.149, 4.324, 14.573], [-2.907, 2.183, 15.51], [-6.662, 0.028, 15.492], [-2.922, 6.504, 15.515], [-6.66, 4.347, 15.512], [-1.672, 4.343, 16.5], [-5.411, 2.186, 16.51], [-1.673, 0.029, 16.509], [-5.416, -2.132, 16.492], [-4.172, 0.026, 17.494], [-0.425, 2.191, 17.505], [-4.163, 4.347, 17.505], [-0.429, 6.5, 17.502], [-2.922, 2.187, 18.486], [-6.661, 0.031, 18.499], [-2.919, 6.503, 18.498], [-6.658, 4.34, 18.499], [-5.416, -2.118, 19.493], [-1.687, 0.041, 19.488], [-5.399, 2.175, 19.499], [-1.672, 4.336, 19.499]]}, "structure_relaxed_in_r2scan": {"lattice_angstrom": [[0.0, 8.633, 0.0], [-7.476, -4.317, 0.0], [-2.317, -3.018, 35.01]], "species": ["Os", "Os", "Os", "Os", "Hf", "Hf", "Hf", "Hf", "Os", "Os", "Os", "Os", "Ga", "Ga", "Hf", "Hf", "Hf", "Hf", "Hf", "Ga", "O", "O", "O", "O", "O", "O", "O", "O", "O", "Ga", "Ga", "Ga", "Ga", "Ga", "Ga", "O", "O", "O", "O", "O", "O", "O", "O", "O", "Ga", "Ga", "Ga", "Ga", "Ga", "Ga", "O", "O", "O", "O", "O", "O", "O", "O", "O", "Ga", "Ga", "Ga", "Ga", "Ga", "Ga", "O", "O", "O", "O", "O", "O", "O", "O", "O", "Ga", "Ga", "Ga", "Ga", "Ga", "Ga", "O", "O", "O", "O", "O", "O", "O", "O", "O", "Ga", "Ga", "Ga", "Ga", "Ga", "Ga", "O", "O", "O", "O", "O", "O", "O", "O", "O", "Ga", "Ga", "Ga", "Ga", "Ga", "Ga", "O", "O", "O", "O", "O", "O", "O", "O", "O", "Ga", "Ga", "Ga", "Ga", "Ga", "Ga", "O", "O", "O", "O", "O", "O", "O", "O", "O", "Ga", "Ga", "Ga", "Ga", "Ga", "Ga", "O", "O", "O", "O", "O", "O", "O", "O", "O", "Ga", "Hf", "Ga", "Hf", "Hf", "Hf", "Hf", "Ga", "Os", "Os", "Os", "Os", "Hf", "Hf", "Hf", "Hf", "Os", "Os", "Os", "Os", "Hf", "Hf", "Hf", "Hf", "Os", "Os", "Os", "Os", "Hf", "Hf", "Hf", "Hf", "Os", "Os", "Os", "Os", "Hf", "Hf", "Hf", "Hf"], "cartesian_positions_angstrom": [[-5.594, 5.171, -14.604], [-1.836, 7.32, -14.592], [-5.598, 0.826, -14.546], [-1.836, 3.011, -14.547], [-0.589, 0.873, -13.47], [-4.289, -1.371, -13.486], [-4.328, 3.046, -13.498], [-0.654, 5.154, -13.478], [-3.111, 0.88, -12.724], [-6.786, 2.93, -12.551], [-3.098, 5.12, -12.422], [-6.861, -1.284, -12.458], [-5.638, 5.178, -11.992], [-1.708, -0.878, -11.739], [-5.469, 0.743, -11.65], [-2.053, 2.935, -11.26], [-0.625, 5.775, -10.425], [-3.752, -1.756, -10.282], [-5.023, 3.222, -10.128], [-7.121, -1.813, -10.015], [-5.763, 1.305, -9.618], [-3.203, 2.762, -9.302], [-3.416, 5.578, -8.832], [-0.861, 1.296, -9.104], [-3.407, -0.077, -9.031], [-0.973, 4.032, -9.395], [-5.61, -1.58, -8.935], [-0.515, 6.823, -8.722], [-5.806, 4.375, -8.792], [-5.059, 0.083, -8.165], [-0.062, 8.577, -8.098], [-2.454, 4.157, -8.126], [-2.493, 1.281, -8.005], [-4.974, -2.918, -7.554], [-0.076, 5.86, -7.191], [-4.252, 1.332, -6.895], [-1.768, 2.9, -6.856], [-6.582, 0.019, -6.852], [-4.0, 4.272, -6.677], [-1.548, -0.024, -6.797], [-6.718, -3.013, -6.677], [-4.288, -1.331, -6.644], [-1.794, 5.582, -6.644], [-6.679, 3.027, -6.566], [-0.08, 2.834, -5.956], [-2.535, -1.396, -5.922], [-4.915, 2.823, -5.897], [-4.983, -0.059, -5.302], [-7.44, -4.299, -5.264], [-2.538, 4.332, -5.285], [-3.249, -0.115, -4.49], [-0.774, 1.566, -4.484], [-3.467, 2.856, -4.483], [-5.723, 4.178, -4.423], [-3.254, 5.895, -4.446], [-5.999, -1.44, -4.475], [-0.77, 4.18, -4.524], [-5.733, 1.515, -4.508], [-0.98, 7.2, -4.482], [-2.492, 1.439, -3.657], [-4.984, -2.878, -3.657], [0.0, 5.755, -3.657], [0.0, 2.878, -3.064], [-2.492, -1.439, -3.064], [-4.984, 2.878, -3.064], [-6.72, 0.128, -2.24], [-1.736, 2.75, -2.24], [-6.498, -2.878, -2.24], [-1.736, 0.128, -2.24], [-4.228, -1.567, -2.24], [-1.513, 5.755, -2.24], [-4.228, 4.445, -2.24], [-6.72, 2.75, -2.24], [-4.005, 1.439, -2.24], [-4.984, 0.0, -1.417], [-7.476, -4.316, -1.417], [-2.492, 4.316, -1.417], [-2.492, 1.439, -0.823], [-4.984, 5.755, -0.823], [-7.476, 1.439, -0.823], [-0.757, 1.311, 0.0], [-5.741, -1.311, 0.0], [-0.979, 4.316, 0.0], [-3.249, 5.627, 0.0], [-0.757, 7.322, 0.0], [-3.471, 0.0, 0.0], [-5.741, 1.311, 0.0], [-3.249, 3.006, 0.0], [-5.963, 4.316, 0.0], [0.0, 2.878, 0.823], [-2.492, -1.439, 0.823], [-4.984, 2.878, 0.823], [-4.984, 0.0, 1.417], [-7.476, -4.316, 1.417], [-2.492, 4.316, 1.417], [-4.228, 1.567, 2.24], [-6.72, -0.128, 2.24], [-4.005, -1.439, 2.24], [-6.72, -2.75, 2.24], [-1.736, -0.128, 2.24], [-6.498, 2.878, 2.24], [-1.736, 5.884, 2.24], [-4.228, 4.188, 2.24], [-1.513, 2.878, 2.24], [-2.492, 1.439, 3.064], [-4.984, -2.878, 3.064], [0.0, 5.755, 3.064], [0.0, 2.878, 3.657], [-2.492, -1.439, 3.657], [-4.984, 2.878, 3.657], [-5.735, -1.573, 4.487], [-3.242, 0.125, 4.482], [-5.974, 1.453, 4.46], [-0.764, 7.081, 4.501], [-5.744, 4.452, 4.487], [-0.969, 1.414, 4.503], [-3.244, 2.739, 4.455], [-0.766, 4.445, 4.462], [-3.479, 5.767, 4.469], [-4.995, 0.017, 5.246], [-7.45, -4.323, 5.341], [-2.508, 4.317, 5.268], [-2.471, 1.402, 5.896], [-4.983, -2.836, 5.927], [-0.025, 5.754, 5.91], [-4.032, 4.309, 6.644], [-6.484, -0.016, 6.635], [-4.232, 1.316, 6.662], [-1.741, 2.969, 6.684], [-6.756, 3.015, 6.734], [-1.741, 5.629, 6.71], [-4.149, -1.305, 6.772], [-6.755, -2.983, 6.776], [-1.572, 0.001, 6.888], [-5.011, 2.888, 7.465], [-0.012, 2.925, 7.56], [-2.411, 7.111, 7.774], [-4.912, 0.024, 7.989], [-2.505, 4.268, 8.061], [-0.101, 0.026, 8.242], [-3.58, 2.879, 8.82], [-0.834, 4.097, 8.84], [-5.815, 1.454, 8.887], [-3.268, 5.784, 8.873], [-5.785, 4.272, 8.939], [-5.983, -1.325, 8.922], [-0.997, 7.266, 9.173], [-0.804, 1.481, 9.296], [-3.536, -0.07, 9.345], [-2.656, 1.64, 9.863], [-4.874, -2.747, 9.972], [-6.928, 0.186, 10.004], [-5.416, 2.851, 10.438], [-0.849, 6.732, 11.193], [-0.4, 1.992, 11.364], [-4.077, -0.102, 11.462], [-3.87, 4.332, 11.87], [-2.898, 2.067, 12.399], [-6.646, -0.02, 12.383], [-6.696, 4.204, 12.45], [-2.955, 6.488, 12.631], [-1.626, 4.294, 13.394], [-5.444, -2.222, 13.398], [-5.426, 2.135, 13.446], [-1.656, -0.008, 13.499], [-0.423, 2.148, 14.456], [-4.188, -0.023, 14.474], [-0.428, 6.44, 14.488], [-4.155, 4.273, 14.529], [-2.918, 2.133, 15.479], [-6.658, -0.024, 15.458], [-2.922, 6.447, 15.474], [-6.656, 4.29, 15.479], [-1.672, 4.288, 16.471], [-5.413, 2.132, 16.478], [-1.674, -0.021, 16.472], [-5.418, -2.185, 16.467], [-4.169, -0.026, 17.477], [-0.423, 2.14, 17.481], [-4.164, 4.297, 17.484], [-0.431, 6.45, 17.47], [-2.917, 2.137, 18.462], [-6.659, -0.016, 18.464], [-2.918, 6.459, 18.468], [-6.659, 4.296, 18.464], [-5.414, -2.17, 19.496], [-1.679, -0.005, 19.484], [-5.396, 2.135, 19.476], [-1.675, 4.289, 19.49]]}}], "notes_on_the_results": {"notes": ["at electron barriers under 0.27 eV the Fermi level is inside r²SCAN's own conduction band, whose electrons may hold the barrier up", "in its cell the two crystals have mixed, so the interface isn't abrupt: the barrier there is that of the mixed layer found, and not of the contact's own crystal and face, and the interface energy includes the heat of that reaction, as far as this thin cell and short search let it go", "the search could add or remove atoms at the chemical potentials given, as if from a reservoir, and the interface energy includes what that gained; had the two crystals been their only source, with pure elements left over, the same cells would give 0.82 J/m², or less if those elements reacted in turn"]}, "run_times": ["structure search with the learned potential PET-MAD (189 atoms): 1,094 s on 16 vCPUs (AMD EPYC).", "r²SCAN relaxation in our DFT code (189 atoms): 1,366 s on 16 vCPUs (Intel Xeon).", "r²SCAN single point in our DFT code (189 atoms): 3,874 s on 16 vCPUs (Intel Xeon)."]}